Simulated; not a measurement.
{"material": "amorphous SiO₂/largely crystalline HfO₂ with an oxide layer of 75% Zr and 25% Ta", "family": "dipole layers between amorphous silica and largely crystalline hafnia", "design": {"dopant": "Zr", "codopant": "Ta", "share": 25}, "added_cations_1e14_per_cm2": {"Ta": 1.81, "Zr": 5.44}, "method": "Learned potentials made this structure. NEP89 quenched the two films, and PET-MAD relaxed them, and then, with every mass set to 25 u, melted the middle of the stack at 5000 K, held it at 3200 K for 4.5 ps, cooled it to 1400 K in 9 ps and then to 100 K, and relaxed it. r²SCAN at 500 eV (PAW, Γ point, dipole correction) then relaxed it for up to 12 steps, towards 0.12 eV/Å. Atoms tagged 0 stayed where the potentials put them, and those tagged 2 moved as one body. The undoped stacks' and crystalline oxides' values were calculated beforehand in the DFT code, with the same PAW files. A threshold shift is the vacuum step of a blank, which is the same stack with a layer of HfO₂, less this stack's.", "check_against_measurements": "This method missed its check: for six elements, differences between mean shifts were 0.32 V off, where 0.25 was allowed and predicting no change gives 0.44. That supports a large change's direction, and not its size. The other quantities are unchecked. No measured shift was compared for Zr.", "limits": "There is no silicon channel, gate metal or fixed charge, and the layer was put at the interface by hand. The potentials have no explicit long-range electrostatics. PET-MAD's energies favour large dipoles more than r²SCAN's do, so it probably exaggerates differences between layers. The slab's free faces can set its gap. The melt's height is fixed by an assumed volume for each oxide, which the added thickness mostly repeats.", "note": "This is one small glass. Its step scatters from glass to glass by 0.6 to 1.2 V, depending on the layer, so only the mean of many is a prediction. A state's shares are as the DFT code divides it among the atoms, and another division would give other shares.", "zero_of_the_shifts": "The blank only adds HfO₂ to HfO₂, which should shift nothing, yet its vacuum step lies 0.26 ± 0.05 V from that of the stack with no layer, for an unknown cause. So the zero of these shifts is unsure by about that much, and those from the blank were mostly more negative than the measured ones. This layer's mean shift is negative from the blank and positive from the stack with no layer, so the calculation doesn't show which way it moves a threshold.", "threshold_shift_of_all_cells_V": {"mean": -0.126, "standard_error": 0.059, "cells": 127, "mean_from_the_stack_with_no_layer": 0.139}, "r2SCAN": {"vacuum_step_hafnia_less_silica_eV": -1.364, "slab_gap_eV": 3.924, "highest_filled_state_shares": {"O": 0.96, "Si": 0.0, "Hf": 0.03, "Zr": 0.01, "Ta": 0.0}, "lowest_empty_state_shares": {"O": 0.39, "Si": 0.0, "Hf": 0.13, "Zr": 0.02, "Ta": 0.46}, "threshold_shift_V": -0.224, "largest_force_left_eV_per_angstrom": 0.097, "dopants": {"Ta": {"effective_coordination_number": 4.72, "oxygen_bond_angstrom": 1.907, "share_of_its_oxygens_on_Si": 0.1, "share_of_its_oxygens_on_Hf": 0.6}, "Zr": {"effective_coordination_number": 5.17, "oxygen_bond_angstrom": 2.069, "share_of_its_oxygens_on_Si": 0.39, "share_of_its_oxygens_on_Hf": 0.5}}, "Si_O_Si_bridges": 41, "oxygens_on_one_Si": 14, "O_O_bonds": 0}, "structure_from_the_learned_potentials": {"cell_angstrom": [10.5, 10.5, 29.0], "elements": "O Si O O Si O O O O O O O Si Si O O Si Si O O Si O O O O O O Si Si O Si Si O Si Si Si O Si O O O Si Si O O O O O Si Si O O Si Si O O O O O O Si O O O O Si O O O O Si O O O O Hf O O Hf O O O O O O O Hf O O O O O O Hf O O O O Hf O O O Hf Hf O O Hf Hf O O O O O O O O Hf O Hf O Hf Hf O Hf O Hf O Hf O Hf Hf O Hf O O Hf O Hf Hf O O Hf O Hf O Zr O O O Zr O O O Zr Zr Ta O Zr O O O O O Ta O Zr O O O", "tags": "1110101000100111000001001001111110110001010111110001001000010100101100101222221122111122212121221122121111222111111212221222212121112121222112111111111111111111111111111", "positions_angstrom": [[2.389, 5.478, 9.843], [0.618, 8.188, 15.118], [0.001, 1.241, 10.039], [10.174, 3.996, 5.13], [5.782, 3.35, 10.868], [6.128, 1.006, 5.608], [5.87, 1.874, 10.158], [4.032, 7.667, 8.231], [0.287, 7.834, 7.446], [8.171, 8.088, 7.796], [3.383, 0.458, 13.126], [9.475, 1.37, 5.521], [5.433, 10.312, 6.502], [3.061, 4.088, 9.422], [9.623, 9.141, 9.792], [8.962, 0.193, 11.882], [9.619, 8.668, 8.196], [2.504, 10.096, 6.764], [2.319, 4.42, 5.509], [2.261, 8.677, 5.962], [0.765, 8.012, 5.902], [6.908, 7.055, 9.84], [1.303, 0.606, 6.391], [10.314, 9.224, 5.291], [8.503, 9.903, 14.475], [5.412, 8.695, 6.185], [7.575, 3.194, 5.432], [1.936, 6.584, 10.911], [4.25, 6.664, 12.877], [4.306, 3.836, 10.445], [6.761, 6.055, 11.102], [9.273, 0.206, 10.26], [10.153, 3.944, 9.697], [4.936, 7.294, 6.927], [7.399, 3.352, 13.52], [0.536, 2.741, 10.403], [6.409, 2.52, 7.734], [6.594, 1.3, 8.796], [6.242, 6.45, 7.374], [2.013, 2.878, 9.694], [8.523, 5.543, 8.354], [8.032, 0.273, 13.214], [10.264, 0.127, 6.175], [8.009, 0.83, 9.439], [0.517, 2.902, 12.009], [2.756, 6.424, 12.304], [7.308, 7.383, 15.632], [5.28, 6.185, 11.722], [9.132, 2.937, 5.839], [0.816, 5.0, 5.762], [6.099, 10.469, 7.985], [2.274, 8.016, 10.231], [6.217, 2.586, 6.109], [9.75, 4.507, 8.228], [0.363, 6.446, 11.194], [9.269, 3.171, 7.443], [0.504, 5.069, 7.36], [4.152, 6.164, 6.051], [0.719, 6.55, 5.198], [4.399, 9.487, 10.238], [3.755, 4.588, 6.281], [8.735, 4.17, 13.13], [2.544, 9.824, 8.356], [3.454, 4.271, 7.845], [6.519, 10.495, 12.744], [7.463, 6.754, 8.367], [6.164, 3.146, 12.472], [6.836, 4.525, 10.474], [3.888, 0.28, 6.361], [4.923, 3.544, 5.783], [3.344, 8.737, 9.262], [9.679, 10.195, 7.638], [1.146, 0.658, 20.191], [2.61, 2.365, 21.85], [10.384, 2.357, 22.044], [4.014, 7.607, 22.34], [2.642, 0.608, 23.801], [7.894, 0.609, 23.801], [0.252, 4.148, 17.669], [1.237, 6.167, 17.879], [10.378, 5.854, 22.049], [7.888, 4.108, 23.816], [1.267, 4.109, 19.501], [4.584, 4.502, 16.502], [4.054, 2.241, 18.336], [6.915, 3.825, 15.02], [9.261, 4.104, 22.34], [2.638, 4.106, 23.81], [0.204, 0.602, 23.86], [10.002, 8.186, 16.344], [2.602, 5.851, 21.853], [3.712, 5.852, 18.407], [7.852, 5.852, 21.854], [7.774, 5.771, 19.64], [7.861, 2.368, 21.854], [10.385, 9.352, 22.041], [6.478, 9.034, 17.842], [3.758, 7.66, 20.188], [1.352, 2.356, 23.432], [7.891, 7.605, 23.805], [1.231, 7.636, 19.93], [5.45, 7.612, 23.87], [5.051, 7.593, 18.491], [7.998, 9.096, 16.238], [6.95, 0.539, 16.393], [8.954, 4.034, 20.174], [4.014, 4.108, 22.34], [6.603, 2.36, 23.437], [5.131, 9.356, 22.048], [8.07, 1.844, 13.9], [6.509, 0.633, 19.479], [8.957, 1.967, 18.095], [9.036, 7.65, 20.066], [3.713, 4.059, 20.196], [8.98, 9.546, 18.166], [0.2, 7.605, 23.865], [7.834, 2.361, 16.324], [5.454, 0.608, 23.862], [9.266, 7.603, 22.337], [5.447, 4.108, 23.869], [10.337, 7.628, 18.419], [4.02, 0.61, 22.336], [2.639, 7.605, 23.807], [6.598, 5.857, 23.44], [5.135, 2.36, 22.047], [7.678, 2.445, 19.71], [5.128, 5.86, 22.054], [2.518, 9.403, 19.766], [2.609, 9.355, 21.852], [2.273, 5.865, 19.792], [4.998, 4.098, 18.47], [4.493, 8.262, 13.064], [1.351, 9.352, 23.432], [9.613, 3.321, 15.959], [7.861, 9.355, 21.853], [2.517, 2.314, 19.708], [0.197, 4.104, 23.866], [9.271, 0.604, 22.335], [6.601, 9.357, 23.434], [3.644, 0.596, 20.26], [1.006, 2.037, 18.101], [1.347, 5.852, 23.436], [6.369, 5.824, 17.999], [7.577, 9.34, 19.693], [7.861, 6.47, 12.177], [4.76, 9.918, 12.131], [6.463, 4.118, 19.935], [0.996, 9.558, 18.269], [9.263, 5.79, 18.192], [5.225, 0.506, 17.766], [6.534, 7.568, 19.926], [6.576, 2.818, 17.787], [1.555, 2.031, 14.703], [2.881, 5.815, 16.37], [9.76, 6.216, 12.788], [10.407, 0.604, 18.762], [3.933, 0.605, 16.064], [5.954, 5.898, 15.772], [1.298, 9.693, 15.01], [3.981, 9.412, 18.298], [1.864, 7.231, 15.429], [0.556, 5.117, 13.904], [1.713, 4.194, 16.411], [2.583, 0.54, 14.804], [4.617, 7.206, 16.512], [0.092, 3.311, 13.972], [4.515, 5.875, 14.253], [10.302, 7.818, 13.786], [9.026, 0.606, 20.217]]}, "structure_after_r2SCAN": {"cell_angstrom": [10.5, 10.5, 29.0], "elements": "O Si O O Si O O O O O O O Si Si O O Si Si O O Si O O O O O O Si Si O Si Si O Si Si Si O Si O O O Si Si O O O O O Si Si O O Si Si O O O O O O Si O O O O Si O O O O Si O O O O Hf O O Hf O O O O O O O Hf O O O O O O Hf O O O O Hf O O O Hf Hf O O Hf Hf O O O O O O O O Hf O Hf O Hf Hf O Hf O Hf O Hf O Hf Hf O Hf O O Hf O Hf Hf O O Hf O Hf O Zr O O O Zr O O O Zr Zr Ta O Zr O O O O O Ta O Zr O O O", "tags": "1110101000100111000001001001111110110001010111110001001000010100101100101222221122111122212121221122121111222111111212221222212121112121222112111111111111111111111111111", "positions_angstrom": [[2.205, 5.426, 9.734], [0.294, 7.978, 14.753], [-0.019, 1.204, 10.009], [10.174, 3.996, 5.13], [5.583, 3.312, 10.748], [6.128, 1.006, 5.608], [5.751, 1.837, 10.084], [4.032, 7.667, 8.231], [0.287, 7.834, 7.446], [8.171, 8.088, 7.796], [3.129, 0.341, 12.788], [9.475, 1.37, 5.521], [5.433, 10.312, 6.502], [2.925, 4.053, 9.359], [9.602, 9.128, 9.785], [8.93, 0.177, 11.833], [9.619, 8.668, 8.196], [2.504, 10.096, 6.764], [2.319, 4.42, 5.509], [2.261, 8.677, 5.962], [0.765, 8.012, 5.902], [6.935, 7.074, 9.85], [1.303, 0.606, 6.391], [10.314, 9.224, 5.291], [8.42, 9.826, 14.348], [5.412, 8.695, 6.185], [7.575, 3.194, 5.432], [1.671, 6.567, 10.716], [3.927, 6.607, 12.67], [4.071, 3.75, 10.471], [6.467, 6.028, 10.996], [9.258, 0.188, 10.225], [10.081, 3.918, 9.709], [4.936, 7.294, 6.927], [7.263, 3.246, 13.321], [0.498, 2.704, 10.36], [6.409, 2.52, 7.734], [6.594, 1.3, 8.796], [6.242, 6.45, 7.374], [1.899, 2.818, 9.52], [8.523, 5.543, 8.354], [7.906, 0.138, 13.069], [10.264, 0.127, 6.175], [7.993, 0.857, 9.45], [0.569, 2.875, 11.955], [2.416, 6.429, 12.146], [6.949, 7.154, 15.241], [4.938, 6.336, 11.418], [9.132, 2.937, 5.839], [0.816, 5.0, 5.762], [6.099, 10.469, 7.985], [2.105, 7.988, 10.084], [6.217, 2.586, 6.109], [9.75, 4.507, 8.228], [0.077, 6.452, 10.866], [9.269, 3.171, 7.443], [0.504, 5.069, 7.36], [4.152, 6.164, 6.051], [0.719, 6.55, 5.198], [4.353, 9.35, 10.214], [3.755, 4.588, 6.281], [8.659, 3.918, 12.913], [2.544, 9.824, 8.356], [3.454, 4.271, 7.845], [6.451, 10.209, 12.562], [7.463, 6.754, 8.367], [6.0, 3.143, 12.323], [6.527, 4.545, 10.273], [3.888, 0.28, 6.361], [4.923, 3.544, 5.783], [3.269, 8.684, 9.225], [9.679, 10.195, 7.638], [0.784, 0.335, 19.78], [2.216, 2.026, 21.418], [9.99, 2.018, 21.613], [3.62, 7.267, 21.908], [2.248, 0.269, 23.369], [7.5, 0.27, 23.37], [-0.121, 3.91, 17.277], [0.912, 5.855, 17.462], [9.984, 5.514, 21.618], [7.494, 3.768, 23.384], [0.918, 3.807, 19.07], [4.208, 4.197, 16.067], [3.652, 1.932, 17.908], [6.734, 3.719, 14.801], [8.867, 3.765, 21.909], [2.244, 3.766, 23.379], [-0.19, 0.263, 23.428], [9.674, 7.862, 15.969], [2.208, 5.512, 21.421], [3.368, 5.528, 17.981], [7.458, 5.512, 21.423], [7.397, 5.435, 19.216], [7.467, 2.028, 21.423], [9.991, 9.012, 21.61], [6.112, 8.724, 17.474], [3.374, 7.318, 19.764], [0.958, 2.017, 23.001], [7.497, 7.265, 23.374], [0.858, 7.317, 19.518], [5.056, 7.272, 23.438], [4.685, 7.277, 18.083], [7.66, 8.828, 15.906], [6.557, 0.216, 16.022], [8.586, 3.686, 19.723], [3.62, 3.769, 21.908], [6.209, 2.02, 23.006], [4.737, 9.017, 21.617], [7.718, 1.679, 13.739], [6.152, 0.301, 19.115], [8.555, 1.567, 17.685], [8.659, 7.308, 19.636], [3.339, 3.736, 19.767], [8.625, 9.203, 17.784], [-0.194, 7.266, 23.433], [7.5, 2.026, 15.971], [5.06, 0.269, 23.431], [8.872, 7.263, 21.906], [5.053, 3.768, 23.437], [9.99, 7.305, 18.008], [3.626, 0.27, 21.905], [2.245, 7.265, 23.376], [6.204, 5.518, 23.009], [4.741, 2.021, 21.616], [7.282, 2.108, 19.299], [4.734, 5.52, 21.622], [2.146, 9.081, 19.34], [2.215, 9.016, 21.42], [1.932, 5.558, 19.366], [4.62, 3.766, 18.025], [4.181, 8.159, 13.099], [0.957, 9.013, 23.001], [9.286, 3.056, 15.671], [7.467, 9.016, 21.421], [2.135, 2.0, 19.282], [-0.197, 3.764, 23.435], [8.877, 0.265, 21.903], [6.207, 9.017, 23.003], [3.279, 0.272, 19.822], [0.613, 1.745, 17.701], [0.953, 5.512, 23.005], [6.033, 5.493, 17.565], [7.205, 8.999, 19.297], [7.446, 6.167, 12.247], [4.616, 9.75, 12.083], [6.084, 3.794, 19.509], [0.64, 9.242, 17.852], [8.927, 5.456, 17.777], [4.87, 0.182, 17.385], [6.159, 7.217, 19.526], [6.183, 2.464, 17.387], [1.358, 1.789, 14.499], [2.559, 5.57, 15.924], [9.489, 6.039, 12.459], [10.049, 0.28, 18.356], [3.671, 0.251, 15.691], [5.667, 5.613, 15.39], [0.949, 9.485, 14.672], [3.616, 9.077, 17.905], [1.569, 7.054, 15.075], [0.337, 5.151, 13.6], [1.204, 4.009, 15.8], [2.3, 0.268, 14.457], [4.268, 6.917, 16.122], [0.067, 3.303, 13.916], [4.202, 5.608, 13.901], [9.967, 7.685, 13.406], [8.67, 0.263, 19.802]]}, "run_times": ["melt and quench of 2 cells with the learned potential PET-MAD, 64 runs (169 atoms): 3,575 to 5,745 s each on 4 vCPUs (AMD EPYC).", "r²SCAN relaxation, 128 runs (169 atoms): 101 to 1,097 s each on 16 vCPUs (AMD EPYC, Intel Xeon).", "HSE06 single point, 4 runs (169 atoms): 649 to 826 s each on 16 vCPUs (AMD EPYC, Intel Xeon)."]}